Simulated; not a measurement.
{"series": "Exchange of EtCp in M(EtCp)2 with HF, in the gas", "what_changes": "the central atom, M", "about": "These values are gathered from the members' own records, and the series may have further members that aren't given here. A pair of members is compared in the methods that have both. The methods disagree on it if two put it in opposite orders, each by more than any stated margin, and it's otherwise too close to tell if one is within that margin. Signs are counted likewise. A percentage is null where the mean size is within the margin. Agreement between methods doesn't show that they're right.", "quantities": [{"quantity": "the reaction's enthalpy at 298 K, in kJ/mol", "methods_and_checks": ["Single points, in Gaussian bases, on PBE0-D3(BJ) structures, with shared vibrational and spin–orbit terms. CCSD(T) is in a triple-zeta basis, with MP2's correction to quadruple zeta. A member may never have been made. The check that follows covers only the members that are marked as within it. On 30 measured exchange enthalpies (nearly all the mean, per ligand, of replacing all of a centre's halides, methyls or hydrides with HF or water), ωB97M-V is off by a mean of 5 kJ/mol (11%), and passes the marks that were set beforehand."], "members": [{"member": "Mg(EtCp)2", "ωB97M-V": -27.5, "PBE0-D3(BJ)": -21.4, "r²SCAN-D4": -27.4, "ωB97M(2)": -26.2, "CCSD(T)": -27.7}, {"member": "Mn(EtCp)2", "note": "Without the double hybrid the functionals' values of the reaction energy still span 45 kJ/mol, and no CCSD(T) decides between them. The methods disagree on the spin of Mn(EtCp)2: the sextet is lower in PBE0-D3(BJ). Every value is for the doublet. Its own record has more doubts.", "ωB97M-V": -7.4, "PBE0-D3(BJ)": -39.8, "r²SCAN-D4": 5.5, "ωB97M(2)": 103.7}, {"member": "Ru(EtCp)2", "ωB97M-V": 248.4, "PBE0-D3(BJ)": 250.5, "r²SCAN-D4": 229.4, "ωB97M(2)": 276.3, "CCSD(T)": 266.5}, {"member": "Co(EtCp)2", "note": "The reaction energy by ωB97M(2) lies 103 kJ/mol outside the range of ωB97M-V, PBE0-D3(BJ) and r²SCAN-D4. Either side may be wrong, as where one determinant describes a species badly. In ωB97M-V the quartet of Co(EtCp)2 is only 18 kJ/mol higher, which is too little to be sure of its spin. Its own record has more doubts.", "ωB97M-V": 56.3, "PBE0-D3(BJ)": 58.8, "r²SCAN-D4": 98.7, "ωB97M(2)": 201.2}, {"member": "Ni(EtCp)2", "note": "The barrier by ωB97M(2) lies 37 kJ/mol outside the range of ωB97M-V, PBE0-D3(BJ) and r²SCAN-D4. Either side may be wrong, as where one determinant describes a species badly.", "ωB97M-V": 57.1, "PBE0-D3(BJ)": 58.7, "r²SCAN-D4": 62.4, "ωB97M(2)": 93.3}], "agreement": {"margin": 4.0, "all methods": {"on_each_member's_sign": {"agree": 4, "disagree": 1}, "on_each_pair's_order": {"agree": 7, "disagree": 2, "too_close_to_tell": 1}}, "PBE0-D3(BJ) against ωB97M-V": {"on_each_member's_sign": {"agree": 5, "disagree": 0}, "on_each_pair's_order": {"agree": 8, "disagree": 1, "too_close_to_tell": 1}, "mean_difference": -4.02, "mean_absolute_difference_as_percent_of_the_mean_size": 11.3, "mean_absolute_difference_in_changes_between_members_as_percent_of_their_mean_size": 12.6}, "r²SCAN-D4 against ωB97M-V": {"on_each_member's_sign": {"agree": 4, "disagree": 1}, "on_each_pair's_order": {"agree": 9, "disagree": 0, "too_close_to_tell": 1}, "mean_difference": 8.34, "mean_absolute_difference_as_percent_of_the_mean_size": 20.1, "mean_absolute_difference_in_changes_between_members_as_percent_of_their_mean_size": 22.0}, "ωB97M(2) against ωB97M-V": {"on_each_member's_sign": {"agree": 4, "disagree": 1}, "on_each_pair's_order": {"agree": 8, "disagree": 1, "too_close_to_tell": 1}, "mean_difference": 64.3, "mean_absolute_difference_as_percent_of_the_mean_size": 81.0, "mean_absolute_difference_in_changes_between_members_as_percent_of_their_mean_size": 60.1}, "CCSD(T) against ωB97M-V": {"on_each_member's_sign": {"agree": 2, "disagree": 0}, "on_each_pair's_order": {"agree": 1, "disagree": 0}, "mean_difference": 8.95, "mean_absolute_difference_as_percent_of_the_mean_size": 6.6, "mean_absolute_difference_in_changes_between_members_as_percent_of_their_mean_size": 6.6}}}, {"quantity": "the saddle point's enthalpy over the separate reactants at 298 K, in kJ/mol", "methods_and_checks": ["Single points, in Gaussian bases, on PBE0-D3(BJ) structures, with shared vibrational and spin–orbit terms. CCSD(T) is in a triple-zeta basis, with MP2's correction to quadruple zeta. A member may never have been made. The check that follows covers only the members that are marked as within it. A check on 9 measured activation energies (of β-hydride elimination from alkyls of B, Al and Ga, and of the decay of SiH4, Si2H6 and GeH4) missed its marks, as only 5 gave a saddle in PBE0. With ωB97M-V added for such saddles, 9 of the same cases give one, and ωB97M-V is off by a mean of 10 kJ/mol (6.3%), and most on Si2H6, whose saddle lies under its products. Its changes between like molecules are 83% off, and too few are clear for a verdict. Any complex of the two reactants isn't calculated here. Where a Lewis acid meets a base such as NH3 or H2O, the barrier from their complex can be higher by 100 kJ/mol or more."], "members": [{"member": "Mg(EtCp)2", "note": "The saddle lies below the separate reactants, which first bind to each other. In enthalpy the saddle lies below the separate products, so parting those takes more than this barrier.", "ωB97M-V": -30.1, "PBE0-D3(BJ)": -36.5, "r²SCAN-D4": -49.0, "ωB97M(2)": -25.4, "CCSD(T)": -21.6}, {"member": "Mn(EtCp)2", "note": "The saddle is a doublet, and leads to products of that spin or to their complex. Reaching the sextet product needs a change of spin, and a saddle in that spin may lie lower. Without the double hybrid the functionals' values of the reaction energy still span 45 kJ/mol, and no CCSD(T) decides between them. The methods disagree on the spin of Mn(EtCp)2: the sextet is lower in PBE0-D3(BJ). Every value is for the doublet. Its own record has more doubts.", "ωB97M-V": 118.2, "PBE0-D3(BJ)": 113.4, "r²SCAN-D4": 95.2, "ωB97M(2)": 150.5}, {"member": "Ru(EtCp)2", "note": "In enthalpy the saddle lies below the separate products, so parting those takes more than this barrier.", "ωB97M-V": 174.9, "PBE0-D3(BJ)": 165.2, "r²SCAN-D4": 135.5, "ωB97M(2)": 185.0, "CCSD(T)": 187.6}, {"member": "Co(EtCp)2", "note": "The saddle is a doublet, and leads to products of that spin or to their complex. Reaching the quartet product needs a change of spin, and a saddle in that spin may lie lower. The reaction energy by ωB97M(2) lies 103 kJ/mol outside the range of ωB97M-V, PBE0-D3(BJ) and r²SCAN-D4. Either side may be wrong, as where one determinant describes a species badly. In ωB97M-V the quartet of Co(EtCp)2 is only 18 kJ/mol higher, which is too little to be sure of its spin. Its own record has more doubts.", "ωB97M-V": 77.8, "PBE0-D3(BJ)": 72.9, "r²SCAN-D4": 64.3, "ωB97M(2)": 138.7}, {"member": "Ni(EtCp)2", "note": "In enthalpy the saddle lies below the separate products, so parting those takes more than this barrier. The barrier by ωB97M(2) lies 37 kJ/mol outside the range of ωB97M-V, PBE0-D3(BJ) and r²SCAN-D4. Either side may be wrong, as where one determinant describes a species badly.", "ωB97M-V": 54.0, "PBE0-D3(BJ)": 47.5, "r²SCAN-D4": 35.5, "ωB97M(2)": 90.7}], "agreement": {"margin": 4.0, "all methods": {"on_each_member's_sign": {"agree": 5, "disagree": 0}, "on_each_pair's_order": {"agree": 10, "disagree": 0}}, "PBE0-D3(BJ) against ωB97M-V": {"on_each_member's_sign": {"agree": 5, "disagree": 0}, "on_each_pair's_order": {"agree": 10, "disagree": 0}, "mean_difference": -6.46, "mean_absolute_difference_as_percent_of_the_mean_size": 7.1, "mean_absolute_difference_in_changes_between_members_as_percent_of_their_mean_size": 2.4}, "r²SCAN-D4 against ωB97M-V": {"on_each_member's_sign": {"agree": 5, "disagree": 0}, "on_each_pair's_order": {"agree": 10, "disagree": 0}, "mean_difference": -22.7, "mean_absolute_difference_as_percent_of_the_mean_size": 24.9, "mean_absolute_difference_in_changes_between_members_as_percent_of_their_mean_size": 11.9}, "ωB97M(2) against ωB97M-V": {"on_each_member's_sign": {"agree": 5, "disagree": 0}, "on_each_pair's_order": {"agree": 10, "disagree": 0}, "mean_difference": 28.9, "mean_absolute_difference_as_percent_of_the_mean_size": 31.8, "mean_absolute_difference_in_changes_between_members_as_percent_of_their_mean_size": 29.3}, "CCSD(T) against ωB97M-V": {"on_each_member's_sign": {"agree": 2, "disagree": 0}, "on_each_pair's_order": {"agree": 1, "disagree": 0}, "mean_difference": 10.6, "mean_absolute_difference_as_percent_of_the_mean_size": 10.3, "mean_absolute_difference_in_changes_between_members_as_percent_of_their_mean_size": 2.0}}}]}